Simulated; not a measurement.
{"formula": "ScMg2Ru", "space_group": "P4mm", "property": "electric field gradients and quadrupole couplings", "method": {"name": "r²SCAN", "program": "dft", "known_error": "In our tests on 74 crystals, 83 quadrupole couplings of various elements lay typically 10% from the measured ones, and within 25% four times in five, though small ones can be far off."}, "notes": ["The gradients are for atoms at rest. Vzz is the tensor's principal value of largest size. A coupling is the size of eQVzz/h, for the isotope's tabulated quadrupole moment Q (Stone, IAEA, INDC(NDS)-0833, 2021). A site's number counts its element's sites in the structure's order."], "caution": "Some of these results are doubtful; see the notes after them.", "structure": {"cell": {"a": 3.251, "c": 7.356}, "sites": [["Sc", "1a", 0, 0, 0], ["Mg", "1a", 0, 0, 0.3946], ["Mg", "1b", 0.5, 0.5, 0.6768], ["Ru", "1b", 0.5, 0.5, 0.1865]], "relaxed_in": "r²SCAN", "starting_structure": "a calculated one from the Alexandria database"}, "values": {"sites": {"Sc": {"Vzz_1e21_V_per_m2": 2.09, "asymmetry": 0.0, "Vzz_axis": "along c (towards a neighbouring Mg)", "isotope": "45Sc", "quadrupole_coupling_size_MHz": 11.1, "highest_NQR_line_MHz": 2.39}, "Mg1": {"Vzz_1e21_V_per_m2": 0.32, "asymmetry": 0.0, "isotope": "25Mg", "quadrupole_coupling_size_MHz": 1.53, "highest_NQR_line_MHz": 0.459}, "Mg2": {"Vzz_1e21_V_per_m2": -0.21, "asymmetry": 0.0, "isotope": "25Mg", "quadrupole_coupling_size_MHz": 1.03, "highest_NQR_line_MHz": 0.31}, "Ru": {"Vzz_1e21_V_per_m2": 7.97, "asymmetry": 0.0, "isotope": "101Ru", "quadrupole_coupling_size_MHz": 88.6, "highest_NQR_line_MHz": 26.6}}}, "ground_state": {"method": "r²SCAN", "program": "dft", "energy_above_hull_meV_per_atom": 56, "magnetic_order": "none"}, "notes_on_the_results": {"notes": ["At Mg1, Mg2 and Ru, a coarser mesh of k-points may change the gradient by up to a quarter, or by 0.04 × 10²¹ V/m² where it is small."]}, "run_times": {"this_property": ["r²SCAN single point with electric field gradients (4 atoms, 12,672 k-points): 25 s on 16 vCPUs (Intel Xeon).", "r²SCAN single point with electric field gradients (4 atoms, 5,054 k-points): 45 s on 4 vCPUs (Intel Xeon).", "Together these used 9.7 vCPU-minutes."]}}